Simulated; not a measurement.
{"formula": "PdPtGa2", "space_group": "P2_1", "property": "optical response and colour of a metal", "method": {"name": "r²SCAN", "program": "dft", "known_error": "In our tests on 21 metals, its reflectance near 633 nm missed the measured one by 4 percentage points in the median, but by 19 to 28 in copper, TiN and AuAl₂, and in an earlier test by 38 in VN."}, "notes": ["The spectrum is that of independent particles, without local fields or spin–orbit coupling. The free electrons' damping isn't calculated, but taken as 0.1 eV. The transitions between bands are smeared by 0.1 eV, and their lifetimes, which would smooth peaks and dips, are left out.", "A reflectance is a flat surface's at normal incidence, and the colour is that of its mirror reflection in daylight. They and ε are means over polarisations. The film is free-standing and has that mean ε, and the sunlight is AM1.5G. The sphere is far smaller than the wavelength, and a value for a range is a mean over photon energy. The dip is the lowest clear local minimum from 390 to 750 nm, and its place is only rough.", "The lowest plasmon is taken as the first energy at which ε₁ rises through zero with an ε₂ under 2, or under 5 if that zero is sharp. The strongest peak of energy loss can lie far higher. Over 8 eV ε₁ often grazes zero, so the plasmon can be many eV wide, and another zero could have counted. Its energy hasn't been tested against measurement."], "values": {"unscreened_plasma_energy_of_free_electrons_eV": 3.71, "least_unscreened_plasma_energy_over_polarisations_eV": 3.51, "polarisation_of_plasmon_and_onset": "in the direction in which the crystal conducts best", "lowest_plasmon_eV": 17.69, "interband_onset_eV": null, "reflectance_percent": {"450 nm": 52, "550 nm": 56, "633 nm": 51, "650 nm": 50}, "permittivity_at_633_nm": {"ε1": 8.6, "ε2": 22}, "dip_in_reflectance": {"wavelength_nm": 660, "reflectance_percent": 50}, "interband_ε2": {"0.5 eV": 19, "0.75 eV": 31, "1 eV": 33, "1.25 eV": 30, "1.5 eV": 24, "2 eV": 23, "3 eV": 16, "5 eV": 7.1}, "colour_CIELAB": {"L*": 79, "a*": -4, "b*": 2, "C*": 5}, "sunlight_absorbed_by_an_opaque_piece_percent": 45, "daylight_through_a_10_nm_film_percent": 18, "width_of_hyperbolic_range_eV": 0.0, "absorption_of_a_small_sphere_in_water_um2_per_um3": {"400 to 700 nm": 12, "700 to 1350 nm": 4.8}, "mean_interband_ε2_from_800_to_2500_nm": 29}, "structure": {"cell": {"a": 4.911, "b": 4.911, "c": 4.913, "beta": 90.51}, "sites": [["Pd", "2a", 0.1422, 0, 0.1043], ["Pt", "2a", 0.3542, 0.287, 0.6092], ["Ga", "2a", 0.1561, 0.7998, 0.5914], ["Ga", "2a", 0.3417, 0.485, 0.0941]], "relaxed_in": "r²SCAN", "starting_structure": "a guess, made by putting other elements into another crystal's structure, and relaxing or resizing it with learned potentials"}, "ground_state": {"method": "r²SCAN", "program": "dft", "energy_above_hull_meV_per_atom": 2, "magnetic_order": "none"}, "notes_on_the_results": {"notes": ["The free electrons' plasma energy is 3.71 eV (3.9 at 38° from c, 3.7 along b and 3.5 at 37° from a). The plasmon is given for light polarised in the direction in which the crystal conducts best. That polarisation's ε₁ first rises through zero at 1.03 eV, but with an ε₂ of 31 that is too damped to count as a plasmon. The lowest zero that is sharp, or has little loss, is the plasmon at 17.69 eV.", "Up to 8 eV, the mean ε₂ of the transitions between bands has local peaks of 33 at 1.0 eV and 26 at 2.2 eV. For light polarised in the direction in which the crystal conducts best, the ε₂ of the transitions between bands is already over 1 at 0.3 eV, the lowest energy that is looked at, so no onset is given. A clear window, in which it stays under 1 just above the plasmon, is looked for only where the plasmon lies under 5 eV.", "At 633 nm, depending on the polarisation, the reflectance runs from 48 to 52%, a contrast of 4 points.", "The absorption of a small sphere of it in water has no strong, clear peak between 0.5 and 5 eV, but rises to 57 μm² per μm³ by 5 eV. The sphere's plasmon needs ε₁ near −3.5 and a small ε₂.", "From 2.29 eV to 3.21 eV, ε₁ is negative for one polarisation and positive for another, and that is the widest of several such stretches. But to count as hyperbolic it has to be larger in size than ε₂ in both, and no such range is 0.05 eV wide. Within that stretch it comes nearest at 2.52 eV, where ε is −1.4 + 18i at 17° from c and 1.4 + 20i along b."]}, "run_times": {"this_property": ["r²SCAN single point with independent-particle optics (8 atoms, 490 k-points, 245-point k-mesh for the optics, 121 bands, k·p interpolation between the k-points): 2.2 min on 4 vCPUs (AMD EPYC)."]}}